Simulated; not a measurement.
{"formula": "Zr2CBi", "space_group": "R-3m", "property": "plasma frequency and Fermi velocity", "method": {"name": "r²SCAN", "program": "The DFT code and BoltzTraP2 26.3.1", "known_error": "In our tests on 28 metals, its plasma frequencies missed the measured ones by 13% in the median and were mostly too high, most of all in the magnets Fe and FeSn, at 1.7 and 2.6 times the measured."}, "notes": ["BoltzTraP2 interpolated the bands from 826 irreducible k-points. The sums over the Fermi surface are at 300 K, without spin–orbit coupling. The plasma frequency is Drude's, unscreened. All electrons are taken to have one mean free path λ, which isn't calculated. Correlations that make electrons heavier are left out."], "structure": {"cell": {"a": 3.481, "c": 21.78}, "sites": [["Zr", "6c", 0, 0, 0.2794], ["C", "3a", 0, 0, 0], ["Bi", "3b", 0, 0, 0.5]], "relaxed_in": "r²SCAN", "starting_structure": "a calculated one from the Alexandria database"}, "values": {"plasma_frequency_eV": 5.45, "rms_fermi_velocity_1e5_m_per_s": 6.78, "resistivity_times_mean_free_path_1e-16_ohm_m2": 11.7, "lowest_plasma_frequency_eV": 2.97, "highest_plasma_frequency_eV": 6.33, "resistivity_times_mean_free_path_along_best_axis_1e-16_ohm_m2": 8.8, "resistivity_times_mean_free_path_along_worst_axis_1e-16_ohm_m2": 34.2}, "ground_state": {"method": "r²SCAN", "program": "dft", "energy_above_hull_meV_per_atom": 48, "magnetic_order": "none"}, "notes_on_the_results": {"notes": ["The plasma frequency is 6.33 eV in the ab plane and 2.97 along c, with a root mean square of 5.45. On their own k-mesh, these sums have 0.47 states per eV and atom at the Fermi level.", "The resistivity times λ is 8.80 × 10⁻¹⁶ Ω m² in the ab plane and 34.2 along c, with a harmonic mean of 11.7.", "The remaining notes are on the crystal's structure and ground state.", "Another structure of this formula, one from Alexandria in space group P6_3/mmc, lies 46 meV per atom below the crystal."]}, "run_times": {"this_property": ["r²SCAN single point with band energies, 4 runs (4 atoms, 722 k-points): from 10 s (bands at 132 k-points) to 19 s (bands at 320 k-points) on 4 vCPUs (Intel Xeon), summing to 59 s.", "r²SCAN single point with band energies (4 atoms, 722 k-points, bands at 826 k-points): 7 s on 16 vCPUs (Intel Xeon).", "BoltzTraP2, band interpolation and Boltzmann transport, 3 runs (4 atoms, 4 bands): from 6 s (132 irreducible k-points) to 9 s (826 irreducible k-points) on 4 vCPUs (AMD EPYC), summing to 21 s.", "Together these used 7.2 vCPU-minutes."]}}